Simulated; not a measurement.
{"material": "amorphous Lu₂O₃", "nominal_atomic_percent": {"Lu": 40.0, "O": 60.0}, "how_its_cells_were_made": "The learned potential PET-MAD-S 1.6 cooled 6 melts of about 100 atoms (starting temperature 4000 to 4300 K) at 89 to 95 K/ps, with its pressure corrected to DFT's, to 45% of their starting temperature, and then to 300 K in a few ps. VASP, in r²SCAN+rVV10 without spin, then relaxed each glass's atoms and volume at 0 K. Springs kept the hot anions from pairing. So fast a quench leaves more disorder than a real glass has, and the composition may really crystallise or unmix.", "cell": "Number 5 of 6. One cell's values scatter about the glass's.", "atoms_in_the_cell": {"Lu": 40, "O": 60}, "structure": {"method": "A learned potential's quench, last relaxed in r²SCAN+rVV10 by our DFT code.", "cubic_cell_side_angstrom": 11.242, "positions_angstrom": {"Lu": [[7.9, 8.71, 0.74], [2.16, 3.0, 9.36], [2.14, 3.2, 1.28], [11.2, 8.73, 1.64], [4.3, 5.93, 0.86], [2.28, 0.76, 6.82], [7.66, 5.37, 0.88], [7.86, 6.87, 3.65], [4.37, 8.95, 9.77], [5.08, 4.96, 3.65], [6.25, 6.44, 9.25], [4.99, 3.05, 11.05], [2.34, 11.16, 10.07], [10.86, 0.78, 1.17], [2.03, 6.59, 10.01], [8.3, 3.28, 3.73], [7.93, 5.18, 6.62], [4.71, 6.82, 6.32], [10.81, 5.93, 4.64], [5.51, 11.08, 0.61], [2.25, 7.34, 3.41], [8.09, 8.61, 6.79], [1.16, 2.44, 4.21], [10.2, 3.04, 9.92], [10.44, 2.99, 6.97], [4.73, 3.42, 7.15], [11.17, 8.96, 9.72], [7.6, 1.03, 6.32], [8.39, 10.91, 9.48], [10.49, 10.97, 6.78], [10.83, 5.55, 1.54], [5.07, 1.05, 4.31], [7.92, 1.81, 0.99], [9.66, 6.19, 9.38], [5.37, 8.93, 3.91], [5.15, 10.07, 7.06], [1.93, 4.93, 6.69], [2.61, 10.87, 1.97], [8.4, 10.84, 3.4], [1.85, 8.2, 7.09]], "O": [[1.77, 9.27, 2.88], [0.6, 2.59, 11.13], [7.15, 10.56, 7.72], [5.56, 1.67, 6.4], [1.22, 1.11, 8.72], [0.27, 1.41, 5.86], [1.14, 10.13, 6.8], [5.97, 5.22, 7.46], [0.28, 4.12, 5.51], [1.41, 6.76, 5.47], [6.35, 1.49, 10.82], [2.52, 6.84, 1.36], [7.09, 3.5, 1.92], [2.97, 1.41, 4.76], [9.36, 1.29, 10.78], [3.72, 8.74, 6.02], [0.54, 4.11, 8.52], [0.88, 10.41, 0.29], [4.16, 3.94, 1.93], [5.52, 8.17, 8.05], [9.68, 9.61, 8.25], [4.65, 10.85, 2.69], [0.16, 7.05, 2.97], [9.11, 6.85, 5.48], [8.6, 3.11, 5.9], [2.66, 4.62, 10.87], [6.53, 7.81, 5.43], [10.16, 10.33, 2.42], [4.31, 6.96, 3.98], [6.95, 4.95, 4.6], [5.99, 4.93, 10.84], [5.82, 10.57, 5.14], [8.14, 6.87, 8.01], [6.36, 9.59, 10.61], [9.4, 5.06, 3.16], [3.29, 1.55, 0.1], [6.15, 6.3, 2.16], [3.68, 10.07, 0.21], [1.36, 1.36, 2.36], [2.14, 8.84, 9.41], [8.86, 10.48, 5.52], [9.57, 4.63, 11.16], [4.29, 6.98, 10.3], [9.48, 9.58, 10.93], [0.03, 7.17, 11.11], [7.29, 8.91, 2.99], [9.02, 7.14, 1.74], [3.91, 4.78, 5.56], [2.94, 6.39, 7.89], [9.32, 1.23, 7.91], [9.18, 4.35, 8.3], [7.45, 11.07, 1.47], [9.46, 1.79, 2.54], [3.71, 10.88, 8.36], [0.94, 4.2, 2.72], [7.86, 6.93, 10.6], [0.19, 7.19, 8.47], [4.32, 3.14, 9.13], [2.61, 2.93, 7.16], [7.22, 1.39, 4.13]]}}, "density": {"method": "The volume that VASP's r²SCAN+rVV10 gave after the learned potential's quench.", "known_error": "It was 4% from the measured density (root mean square) in 45 oxide glasses and dense films.", "g_per_cm3": 9.3}, "thermal_conductivity": {"method": "Calculated by the harmonic theory of Allen and Feldman, in r²SCAN+rVV10 without spin, by our plane-wave PAW DFT code. That relaxed the cell's atoms again at its volume, to 0.003 eV/Å, and found its force constants by perturbation theory, at 500 eV and Γ. They were interpolated to 4×4×4 wavevectors, with the long-ranged forces of the Born charges. A mode's diffusivity sums its couplings to the others by the heat flux, and we gave that sum's delta function a Gaussian's standard deviation of 0.94 meV, which is four spacings of the lower half of the modes. The modes have Bose–Einstein statistics, and the structure is frozen at every temperature. Anharmonicity, the long free paths of sound waves, any electrons' heat and a film's interfaces are left out.", "known_error": "It usually reads low, and it failed its check on films. For about 55 bulk oxide glasses at room temperature, it gave a median 0.8 of the measured value, and 0.65 to 1.1 for eight in ten. About a quarter of those were measured as diffusivities, which we multiplied by our own heat capacities. For 19 oxide and nitride films the median was 0.8 too, but that range was 0.5 to 1.6, and it predicted the changes between one laboratory's films no better than assuming none. In–Zn and In–Ga–Zn oxides read 0.45 to 0.75, and no oxide of Hf or Zr could be checked. Other temperatures are nearly unchecked, and the cold values can be much lower still, as Si₃N₄'s was at 100 K.", "cautions": ["Some of these results are doubtful; see the notes after them."], "at_300_k_w_per_m_k": 0.72, "along_x_y_and_z_at_300_k_w_per_m_k": [0.725, 0.692, 0.744], "by_temperature_w_per_m_k": {"100 K": 0.407, "150 K": 0.531, "200 K": 0.619, "250 K": 0.679, "300 K": 0.72, "400 K": 0.769, "500 K": 0.795, "600 K": 0.81}, "notes_on_the_results": {"cautions": ["In this cell, the Bragg reflections are near or over our limit for a glass, so there may be some crystalline order.", "In this cell, some interpolated modes away from Γ are imaginary, and are left out."]}}, "dielectric_response": {"method": "Perturbation theory in r²SCAN+rVV10 by our DFT code, on a shifted 2×2×2 mesh, with the ions' part from the harmonic modes at Γ. One soft mode can dominate that part in a cell.", "known_error": "These weren't themselves checked against measurements. In 356 oxide cells both constants were a median 2% above those of a method in VASP, whose static constant erred by about 25% against measured oxides. That one was 1.6 to 1.8 times too high for five of nine films with much La or Zr, and only 0.4 to 0.6 of the four highest measured constants, those of Nb₂O₅, SrTa₂O₆, LaLuO₃ and a bismuth borate.", "electronic_dielectric_constant": 3.98, "static_dielectric_constant": 20.1, "mean_born_charges_e": {"Lu": 3.58, "O": -2.39}}, "run_times": ["r²SCAN+rVV10 relaxation, perturbation theory with a field and Allen–Feldman sums in our DFT code (100 atoms): 1,061 s on 16 vCPUs (AMD EPYC)."]}